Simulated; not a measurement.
{"formula": "Li16Nb2ON8", "space_group": "R-3", "property": "electronic permittivity and Born charges", "method": {"name": "HSE06 perturbation theory, with the ions held, on the structure from r²SCAN", "program": "dft", "known_error": "In our tests of HSE06 on 19 crystals without moments, the electronic permittivity was typically 2% from the measured one, and at worst 35% too low."}, "notes": ["The indices and the reflectance, at normal incidence, hold well below the gap and above the vibrations, and the polarisability is by Clausius and Mossotti's relation. A single permittivity is a mean over directions, and the single index and the reflectance follow from the mean electronic permittivity. The principal indices are listed lowest first, and the birefringence is their spread.", "Tensors have x along a and y in the plane of a and b, and a Born tensor is that of the atom at its site's listed position, with a row for each direction of the field. An element's sites are numbered in the structure's order.", "The structure's stability wasn't tested in HSE06.", "The remaining notes are on the crystal's structure and ground state.", "The gap in r²SCAN is typically 20 to 30% too narrow, by our tests."], "structure": {"cell": {"a": 5.941, "c": 25.288}, "sites": [["Li", "6c", 0, 0, 0.0776], ["Li", "6c", 0, 0, 0.4173], ["Li", "18f", 0.0071, 0.3665, 0.3096], ["Li", "18f", 0.0231, 0.3879, 0.8084], ["Nb", "6c", 0, 0, 0.2495], ["O", "3a", 0, 0, 0], ["N", "6c", 0, 0, 0.3267], ["N", "18f", 0.001, 0.3123, 0.2246]], "relaxed_in": "r²SCAN", "starting_structure": "a calculated one from the Materials Project"}, "values": {"electronic_permittivity": 4.34, "refractive_index": 2.08, "principal_refractive_indices": [2.073, 2.089, 2.089], "birefringence": 0.016, "reflectance_below_the_gap": 0.123, "electronic_polarisability_Å3_per_formula_unit": 32.4, "electronic_permittivity_tensor": [[4.36, 0, 0], [0, 4.36, 0], [0, 0, 4.3]], "born_charges_e": [{"site": "Li1", "mean": 0.99, "tensor": [[1.09, 0.17, 0], [-0.17, 1.09, 0], [0, 0, 0.81]]}, {"site": "Li2", "mean": 1.05, "tensor": [[1.07, -0.19, 0], [0.19, 1.07, 0], [0, 0, 1.01]]}, {"site": "Li3", "mean": 0.85, "tensor": [[0.84, -0.05, -0.07], [-0.05, 0.92, 0.22], [0.02, 0.34, 0.79]]}, {"site": "Li4", "mean": 0.95, "tensor": [[0.75, -0.24, 0.1], [-0.27, 1.03, 0.21], [0.03, 0.08, 1.07]]}, {"site": "Nb", "mean": 3.1, "tensor": [[3.14, 0.03, 0], [-0.03, 3.14, 0], [0, 0, 3.02]]}, {"site": "O", "mean": -1.97, "tensor": [[-2.09, -0.1, 0], [0.1, -2.09, 0], [0, 0, -1.73]]}, {"site": "N1", "mean": -2.24, "tensor": [[-1.61, 0.04, 0], [-0.04, -1.61, 0], [0, 0, -3.49]]}, {"site": "N2", "mean": -2.44, "tensor": [[-2.26, 0.82, -0.34], [0.83, -3.03, 0.54], [-0.35, 0.43, -2.02]]}]}, "ground_state": {"method": "r²SCAN", "program": "dft", "energy_above_hull_meV_per_atom": 0, "magnetic_order": "none"}, "run_times": {"this_property": ["HSE06 single point (27 atoms, 16 k-points): 13 s on 16 vCPUs (AMD EPYC).", "HSE06 DFPT permittivity and Born charges with their ground state (27 atoms, 16 k-points, further k-points of its own for the field's response): 41 s on 16 vCPUs (AMD EPYC).", "Together these used 14 vCPU-minutes."]}}